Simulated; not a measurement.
{"formula": "BaInP", "space_group": "Pnma", "property": "band gap", "method": {"name": "HSE06, without phonons or spin–orbit coupling, but for the values that name the coupling", "program": "dft", "known_error": "In our tests HSE06 closed several narrow gaps, of up to 0.3 eV, and an optical one of 0.75 eV. A zero can also be false where the real crystal has a lower symmetry."}, "notes": ["The change that spin–orbit coupling makes to the gap is from HSE06 made self-consistent with it."], "values": {"band_gap_eV": 0.0, "band_gap_with_spin_orbit_eV": 0.0}, "structure": {"cell": {"a": 7.649, "b": 5.006, "c": 9.375}, "sites": [["Ba", "4c", 0.1314, 0.25, 0.1604], ["In", "4c", 0.4916, 0.25, 0.9206], ["P", "4c", 0.1582, 0.25, 0.821]], "relaxed_in": "r²SCAN+rVV10", "starting_structure": "a calculated one from the Alexandria database"}, "ground_state": {"method": "r²SCAN+rVV10", "program": "dft", "energy_above_hull_meV_per_atom": 0, "band_gap_eV": 0.0, "magnetic_order": "none"}, "notes_on_the_results": {"notes": ["The valence and conduction bands overlap, by at least 0.17 eV.", "With the coupling, the valence and conduction bands overlap, by at least 0.15 eV."]}, "run_times": {"this_property": ["HSE06 single point with band energies (12 atoms, 54 k-points, bands at 7 k-points): 2.8 min on 16 vCPUs (AMD EPYC).", "r²SCAN+SOC single point with band energies (12 atoms, 90 k-points, with a search for the band edges over many further k-points): 26 s on 16 vCPUs (AMD EPYC).", "HSE06+SOC single point with band energies (12 atoms, 54 k-points, bands at 3 k-points): 40 min on 32 vCPUs (AMD EPYC).", "r²SCAN single point (12 atoms, 45 k-points): 10 s on 4 vCPUs (AMD EPYC).", "r²SCAN single point (12 atoms, 240 k-points): 8 s on 16 vCPUs (AMD EPYC).", "r²SCAN single point with band energies, 3 runs (12 atoms, 144 k-points): from 9 s (bands at 28 k-points) to 29 s (bands at 391 k-points) on 16 vCPUs (AMD EPYC), summing to 56 s.", "r²SCAN single point with band energies (12 atoms, 144 k-points, bands at 7 k-points): 21 s on 4 vCPUs (AMD EPYC).", "Together these used 23 vCPU-hours."]}}